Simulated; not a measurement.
{"formula": "La6Sn2AsTe3", "space_group": "C2/m", "property": "relaxed structure and formation energy", "method": {"name": "r²SCAN+rVV10", "program": "dft"}, "notes": ["A learned potential took the relaxation's first steps, and DFT finished it. No distortion of lower symmetry was looked for, except any that an order of spins or orbitals brings, so the crystal may be unstable against one.", "The values with spin–orbit coupling rest on a further run, with no atom moved. All the others leave it out.", "The hull is built from a list of measured and predicted phases of these elements, in the same method. Most of those were relaxed by a learned potential and then loosely by DFT, which in a few left the potential's cell as it was.", "The states at the Fermi level are averaged over about 0.1 eV.", "A label such as La1 counts that element's sites, in the structure's order.", "Our list of phases has no other structure of this formula, so none was compared."], "structure": {"cell": {"a": 19.964, "b": 4.561, "c": 9.178, "beta": 103.6}, "sites": [["La", "4i", 0.16, 0, 0.0864], ["La", "4i", 0.1687, 0, 0.5771], ["La", "4i", 0.4978, 0, 0.7668], ["Sn", "4i", 0.3347, 0, 0.6693], ["As", "2a", 0, 0, 0], ["Te", "2c", 0, 0, 0.5], ["Te", "4i", 0.3327, 0, 0.1659]], "relaxed_in": "r²SCAN+rVV10", "before_relaxation": {"source": "a calculated one from the Alexandria database", "space_group": "C2/m", "cell": {"a": 19.985, "b": 4.578, "c": 9.184, "beta": 103.43}, "sites": [["La", "4i", 0.1599, 0, 0.0851], ["La", "4i", 0.1682, 0, 0.5775], ["La", "4i", 0.4982, 0, 0.7667], ["Sn", "4i", 0.3345, 0, 0.6694], ["As", "2a", 0, 0, 0], ["Te", "2c", 0, 0, 0.5], ["Te", "4i", 0.3325, 0, 0.1661]]}}, "values": {"formation_energy_eV_per_atom": -1.582, "energy_above_hull_meV_per_atom": 13, "cohesive_energy_eV_per_atom": 5.16, "band_gap_eV": 0.0, "states_at_fermi_level_per_eV_per_atom": 0.24, "unenhanced_sommerfeld_coefficient_mJ_per_K2_per_mol_of_atoms": 0.57, "density_g_per_cm3": 6.25, "volume_Å3_per_atom": 33.85, "magnetic_order": "none", "formation_energy_with_spin_orbit_eV_per_atom": -1.583, "band_gap_with_spin_orbit_eV": 0.0, "states_at_fermi_level_with_spin_orbit_per_eV_per_atom": 0.25, "dimensions_of_bonding": 3, "is_polar": false, "nearest_neighbours_Å": {"La–As": 3.11, "La–Sn": 3.17, "La–Te": 3.27}, "neighbours": {"La1": "1 As at 3.11 Å, 2 Sn at 3.18 Å and 3 Te (2 at 3.28 and 1 at 3.35 Å) [LaAsTe₃, with angles of 87, 88, 92 and 178°]", "La2": "3 Sn (2 at 3.20 and 1 at 3.22 Å) and 3 Te (1 at 3.27 and 2 at 3.29 Å)", "La3": "2 As at 3.12 Å, 1 Sn at 3.17 Å and 3 Te (1 at 3.29 and 2 at 3.35 Å)", "Sn": "6 La at 3.17 to 3.22 Å [octahedron, angles 87 to 93°]", "As": "6 La (2 at 3.11 and 4 at 3.12 Å) [AsLa₆ octahedron, angles 86 to 94°]", "Te1": "6 La (2 at 3.27 and 4 at 3.35 Å) [TeLa₆ octahedron, angles 86 to 94°]", "Te2": "6 La (2 at 3.28, 3 at 3.29 and 1 at 3.35 Å) [TeLa₆ octahedron, angles 85 to 93°]"}, "lowest_mixture_of_other_formulas": [{"formula": "La3SnTe2", "space_group": "C2/c", "share_of_atoms": 0.5, "formation_energy_eV_per_atom": -1.605, "structure_is_from": "Alexandria"}, {"formula": "La2AsTe", "space_group": "R-3m", "share_of_atoms": 0.333, "formation_energy_eV_per_atom": -1.906, "structure_is_from": "Alexandria"}, {"formula": "LaSn", "space_group": "Cmcm", "share_of_atoms": 0.167, "formation_energy_eV_per_atom": -0.943, "structure_is_from": "the Materials Project"}], "energy_above_that_mixture_meV_per_atom": 13}, "notes_on_the_results": {"notes": ["Through its 1 As and 3 Te, La1 shares edges with 5 La, and corners with 10 La (La–As/Te–La 88 to 180°). Through its 3 Te, La2 shares edges with 3 La, and corners with 9 La (La–Te–La 88 to 180°). Through its 2 As and 3 Te, La3 shares edges with 8 La, and corners with 9 La (La–As/Te–La 88 to 180°). That count leaves out Sn.", "The formation energy is relative to double hcp La, grey Sn, grey As and trigonal Te.", "No lower state came from starting with parallel spins."], "on_the_method": {"known_error": "On compounds with a large volume per atom in our tests, it missed measured formation enthalpies by 0.06 eV per atom and volumes by 1.7% on average. Its competing phases and elements may have used any of our builds. Put on one zero, their energies agreed within 0.13 meV per atom in nine of ten, but about one magnetic run in fifty ended in another state."}}, "run_times": {"relaxation_and_ground_state": ["The learned potential PET-MAD, first guess at the structure, which DFT may not use (12 atoms): 13 s on 4 vCPUs (AMD EPYC).", "r²SCAN+rVV10 single point (12 atoms, 24 k-points, spin-polarised): 22 s on 4 vCPUs (AMD EPYC).", "r²SCAN+rVV10 single point, 4 runs (12 atoms): from 10 s (96 k-points, light settings) to 19 s (240 k-points) on 16 vCPUs (AMD EPYC), summing to 61 s.", "r²SCAN+rVV10 relaxation (12 atoms, 96 k-points, 5 steps): 20 s on 16 vCPUs (AMD EPYC).", "r²SCAN+rVV10 single point with band energies (12 atoms, 135 k-points, bands at 178 k-points): 28 s on 16 vCPUs (AMD EPYC).", "r²SCAN+rVV10 single point with density of states (12 atoms, 80 k-points, 640-point k-mesh for the density of states): 25 s on 16 vCPUs (AMD EPYC).", "r²SCAN+rVV10+SOC single point with density of states (12 atoms, 80 k-points, 640-point k-mesh for the density of states): 2.0 min on 16 vCPUs (AMD EPYC).", "Together these used 71 vCPU-minutes."]}}